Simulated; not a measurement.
{"formula": "Ga2Se3", "space_group": "Cc", "property": "self-trapping of a carrier as a small polaron", "of": {"carrier": "electron"}, "method": {"name": "r²SCAN supercell at one k-point, searched from several distortions in PBEsol, with the carrier's self-interaction avoided by taking its energy from an orbital of the distorted, neutral cell and its forces from a run with a twentieth of it, and corrected for the cell's size", "program": "VASP 6.6.1, with our DFT code for the permittivities, and pydefect 0.10.1 for the correction", "known_error": "In 34 cases in oxides and halides, of which only three were free holes, it agreed with measurement on whether a carrier traps itself."}, "notes": ["A starting distortion around a single atom was calculated for Ga, and for no other element.", "Only a few of the crystal's bonds and sites were distorted, so a trap elsewhere isn't ruled out.", "The remaining notes are on the crystal's structure and ground state.", "The gap in r²SCAN is typically 20 to 30% too narrow, by our tests."], "caution": "The crystal's structure or ground state is in some doubt; see the notes after the results.", "structure": {"cell": {"a": 6.727, "b": 11.829, "c": 6.696, "beta": 108.6}, "sites": [["Ga", "4a", 0, 0.085, 0], ["Ga", "4a", 0.032, 0.2514, 0.5036], ["Se", "4a", 0.1342, 0.4146, 0.3631], ["Se", "4a", 0.145, 0.2565, 0.8898], ["Se", "4a", 0.1617, 0.0782, 0.3849]], "relaxed_in": "r²SCAN", "starting_structure": "a measured one from the Crystallography Open Database"}, "values": {"trapping_energy_eV": 0.0}, "ground_state": {"method": "r²SCAN", "program": "our DFT code", "energy_above_hull_meV_per_atom": 0, "magnetic_order": "none"}, "notes_on_the_results": {"notes": ["The supercell has 50 atoms, and its images lie 10.9 Å apart. In that cell, at one mean-value k-point, away from Γ, VASP relaxed three starting distortions with PBEsol, in which none bound the electron, and then the likeliest that hadn't stayed localised with r²SCAN. In r²SCAN, at that k-point, the undistorted cell's lowest empty orbital is 50% on Ga and 50% on Se, counting only what lies within spheres about the atoms, which would miss much of it if it is s-like.", "No self-trapped electron was found. Held on and around one Ga (one with 4 Se neighbours), it costs 0.51 eV more than a free electron at the conduction-band bottom, and is on the verge of spreading out. So the trapping energy is given as 0. A large polaron, wider than the cell, isn't ruled out.", "The remaining notes are on the crystal's structure and ground state.", "Only estimates put some other structures of this formula higher, so one may still be lower. They rest partly on a stored DFT result in VASP's r²SCAN, shifted by a fit to the scale of our DFT code's r²SCAN, and partly on a structure that a learned potential relaxed, and DFT didn't."]}, "run_times": {"this_property": ["Our DFT code, r²SCAN single point (10 atoms, 36 k-points): 5 s on 4 vCPUs (AMD EPYC 9R05).", "Our DFT code, r²SCAN DFPT Γ-point phonons, permittivity and Born charges with their ground state (10 atoms, 4×4×4 k-mesh, 6×6×6 k-mesh for the density and further k-points of its own for the field's response): 2.1 min on 16 vCPUs (AMD EPYC).", "pydefect, finite-size charge corrections, 2 runs: 2 to 4 s each on 4 vCPUs (AMD EPYC)."]}}